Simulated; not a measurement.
{"formula": "CuCr4O12", "space_group": "C2", "property": "relaxed structure and formation energy", "method": {"name": "r²SCAN+U (U = 1 eV on Cr)", "program": "dft", "known_error": "On oxides and halides with a U in our tests, it missed measured formation enthalpies by 0.03 eV per atom and volumes by 1% on average. Its competing phases and elements may have used any of our builds. Put on one zero, their energies agreed within 0.13 meV per atom in nine of ten, but about one magnetic run in fifty ended in another state."}, "notes": ["A learned potential took the relaxation's first steps, and DFT finished it. No distortion of lower symmetry was looked for, except any that an order of spins or orbitals brings, so the crystal may be unstable against one.", "The hull is built from a list of measured and predicted phases of these elements, in the same method. Most of those were relaxed by a learned potential and then loosely by DFT, which in a few left the potential's cell as it was.", "The energies of the metals with a U, and of O₂, F₂ and Cl₂, each have a shift that is fitted to measured formation enthalpies.", "The states at the Fermi level are averaged over about 0.1 eV.", "A label such as Cr1 counts that element's sites, in the structure's order.", "The formation energy is relative to fcc Cu, Cr's fitted energy and O₂'s fitted energy.", "Our list of phases has no other structure of this formula, so none was compared.", "r²SCAN binds monovalent Cu in oxides too weakly against divalent Cu and the metal, by about 0.1 eV for each Cu atom in our test against measurement. So it makes Cu₂O unstable against CuO and Cu, though the real one is stable.", "r²SCAN+U can choose the wrong magnetic order, or give one to a crystal that really has none."], "caution": "Some of these results are doubtful; see the notes after them.", "values": {"formation_energy_eV_per_atom": -1.492, "energy_above_hull_meV_per_atom": 93, "band_gap_eV": 0.0, "states_at_fermi_level_per_eV_per_atom": 0.17, "unenhanced_sommerfeld_coefficient_mJ_per_K2_per_mol_of_atoms": 0.41, "density_g_per_cm3": 3.3, "volume_Å3_per_atom": 13.72, "magnetic_order": "ferrimagnetic", "kind_of_order_is_decided_in_this_method": true, "net_moment_μB_per_formula_unit": 1.0, "dimensions_of_bonding": 3, "is_polar": true, "nearest_neighbours_Å": {"Cr–O": 1.57, "Cu–O": 2.02}, "neighbours": {"Cu": "6 O (4 at 2.02 and 2 at 2.09 Å) [CuO₆ octahedron, angles 83 to 99°]", "Cr1": "4 O (1 at 1.57, 1 at 1.60 and 2 at 1.73 Å) [CrO₄ tetrahedron, uneven bonds]", "Cr2": "4 O at 1.60 to 1.77 Å [CrO₄ tetrahedron, uneven bonds, angles 106 to 115°]", "O1, O2 and O4": "1 Cr at 1.60 to 1.62 Å and 1 Cu at 2.02 to 2.09 Å (Cr–O–Cu 130 to 148°)", "O3 and O6": "2 Cr at 1.73 to 1.77 Å (135 to 147° apart)", "O5": "1 Cr at 1.57 Å"}, "shortest_distances_of_other_pairs_Å": {"Cr–Cr": 3.24, "Cu–Cr": 3.28}, "lowest_mixture_of_other_formulas": [{"formula": "Cr5O12", "space_group": "Pbcn", "share_of_atoms": 0.6, "formation_energy_eV_per_atom": -1.84, "structure_is_from": "the Materials Project"}, {"formula": "CuCrO4", "space_group": "Cmcm", "share_of_atoms": 0.353, "formation_energy_eV_per_atom": -1.363, "structure_is_from": "the Materials Project"}, {"formula": "O2", "share_of_atoms": 0.047}], "energy_above_that_mixture_meV_per_atom": 93}, "structure": {"cell": {"a": 9.85, "b": 8.849, "c": 5.669, "beta": 109.25}, "sites": [["Cu", "2a", 0, 0.005, 0], ["Cr", "4c", 0.2045, 0.4965, 0.4932], ["Cr", "4c", 0.2064, 0.6859, 0.9839], ["O", "4c", 0.1223, 0.1754, 0.9444], ["O", "4c", 0.1248, 0.9945, 0.3775], ["O", "4c", 0.1346, 0.5806, 0.7042], ["O", "4c", 0.1425, 0.8563, 0.9466], ["O", "4c", 0.1493, 0.3288, 0.4512], ["O", "4c", 0.1516, 0.5915, 0.2114]], "relaxed_in": "r²SCAN+U (U = 1 eV on Cr)", "before_relaxation": {"source": "a calculated one from the Alexandria database", "space_group": "C2", "cell": {"a": 10.05, "b": 9.124, "c": 5.79, "beta": 109.35}, "sites": [["Cu", "2a", 0, 0, 0], ["Cr", "4c", 0.205, 0.4989, 0.4962], ["Cr", "4c", 0.2073, 0.6835, 0.9865], ["O", "4c", 0.1218, 0.1695, 0.9445], ["O", "4c", 0.1246, 0.9978, 0.3722], ["O", "4c", 0.1352, 0.5833, 0.7023], ["O", "4c", 0.1435, 0.852, 0.9546], ["O", "4c", 0.1509, 0.333, 0.4591], ["O", "4c", 0.1535, 0.5867, 0.2122]]}}, "notes_on_the_results": {"notes": ["Through its 6 O, Cu shares corners with 6 Cr. Through its 4 O, Cr1 shares corners with 1 Cu and 2 Cr (Cr–O–Cr 135 to 147°). Through its 4 O, Cr2 shares corners with 2 Cu and 2 Cr (Cr–O–Cr 135 to 147°).", "Occupations of the d shells' natural orbitals, out of 1 for each spin, with U = 1 eV on Cr: Cr1, majority 0.48, 0.47, 0.45, 0.43, 0.40 and minority 0.45, 0.44, 0.43, 0.39, 0.38; Cr2, majority 0.81, 0.47, 0.45, 0.44, 0.36 and minority 0.41, 0.39, 0.36, 0.33, 0.28.", "The electrons with a U may settle in several states, and this is the lowest that a search found in this cell.", "The crystal comes out as a metal with its U, which suits insulators: a U favours moments, and an order of charges or orbitals that would open a gap can be missed."]}, "run_times": {"relaxation_and_ground_state": ["The learned potential PET-OMat, first guess at the structure, which DFT may not use (17 atoms): 11 s on 4 vCPUs (AMD EPYC).", "r²SCAN+U single point (17 atoms, 36 k-points, spin-polarised): 76 s on 4 vCPUs (AMD EPYC).", "r²SCAN+U single point, 6 runs (spin-polarised, light settings): from 36 s (17 atoms, 120 k-points) to 49 s (34 atoms, 60 k-points) on 16 vCPUs (AMD EPYC), summing to 4.2 min.", "r²SCAN+U search for the lowest filling of the orbitals, 2 runs (17 atoms, 12 k-points, spin-polarised, light settings): 34 to 73 s each on 4 vCPUs (AMD EPYC).", "r²SCAN+U single point, 4 runs (17 atoms): from 34 s (30 k-points, spin-polarised, light settings) to 54 s (36 k-points, spin-polarised) on 4 vCPUs (AMD EPYC), summing to 3.0 min.", "r²SCAN+U single point, 18 runs (spin-polarised): from 15 s (17 atoms, 120 k-points, light settings) to 1.7 min (34 atoms, 192 k-points) on 16 vCPUs, summing to 12 min.", "r²SCAN+U relaxation, 5 runs: from 35 s (17 atoms, 168 k-points, 8 steps) to 3.3 min (34 atoms, 192 k-points, spin-polarised, 7 steps) on 16 vCPUs (AMD EPYC), summing to 9.9 min.", "r²SCAN+U single point with band energies, 3 runs (17 atoms, 384 k-points, spin-polarised): from 43 s (bands at 47 k-points) to 2.8 min (bands at 287 k-points) on 16 vCPUs (AMD EPYC), summing to 4.4 min.", "Together these used 8.6 vCPU-hours."]}}